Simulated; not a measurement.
{"formula": "GaS", "space_group": "P6_3/mmc", "property": "relaxed structure and formation energy", "method": {"name": "r²SCAN+rVV10", "program": "dft", "known_error": "On layered crystals in our tests, it missed measured formation enthalpies by 0.08 eV per atom and volumes by 1.9% on average. Its competing phases and elements may have used one too. Put on one zero, their energies agreed within 0.13 meV per atom in nine of ten, but about one magnetic run in fifty ended in another state."}, "notes": ["A learned potential took the relaxation's first steps, and DFT finished it. No distortion of lower symmetry was looked for, except any that an order of spins or orbitals brings, so the crystal may be unstable against one.", "The hull is built from a list of measured and predicted phases of these elements, in the same method. Most of those were relaxed by a learned potential and then loosely by DFT, which in a few left the potential's cell as it was.", "The formation energy is relative to α-Ga and orthorhombic S₈.", "The gap in r²SCAN+rVV10 is typically 20 to 30% too narrow, by our tests."], "values": {"formation_energy_eV_per_atom": -0.774, "energy_above_hull_meV_per_atom": 0, "cohesive_energy_eV_per_atom": 3.83, "band_gap_eV": 1.9, "gap_is_direct": false, "least_direct_gap_eV": 2.18, "density_g_per_cm3": 3.93, "volume_Å3_per_atom": 21.53, "magnetic_order": "none", "dimensions_of_bonding": 2, "is_polar": false, "nearest_neighbours_Å": {"Ga–S": 2.33}, "neighbours": {"Ga": "3 S at 2.33 Å and 1 Ga at 2.44 Å [GaS₃, with angles of 101°]", "S": "3 Ga at 2.33 Å"}, "lowest_mixture_of_other_formulas": [{"formula": "Ga7S10", "space_group": "R32", "share_of_atoms": 0.85, "formation_energy_eV_per_atom": -0.803, "structure_is_by_analogy": true}, {"formula": "Ga", "share_of_atoms": 0.15}], "energy_above_that_mixture_meV_per_atom": -91}, "measured": ["Measured: band gap 2.58 eV (2H beta layered hexagonal, 300 K, optical absorption).", "Measured: band gap 2.5 eV.", "Measured: band gap 2.59 eV (beta polytype, hexagonal, 77 K).", "Measured: density 3.86 g/cm³ (hexagonal (lamellar)).", "Measured: density 3.86 g/cm³ (298 K).", "Measured: formation enthalpy -46.4 kcal/mol (298 K, combustion calorimetry).", "Measured: formation enthalpy -209.3 kJ/mol (298 K).", "Measured: formation enthalpy -1.084 eV/atom (298.15 K).", "Measured: smallest direct gap 3.05 eV (hexagonal).", "Measured: smallest direct gap 3.05 eV.", "Measured: volume 21.57 Å³/atom (diffraction)."], "structure": {"cell": {"a": 3.581, "c": 15.507}, "sites": [["Ga", "4e", 0, 0, 0.1714], ["S", "4f", "1/3", "2/3", 0.1024]], "relaxed_in": "r²SCAN+rVV10", "before_relaxation": {"source": "a calculated one from the Materials Project", "space_group": "P6_3/mmc", "cell": {"a": 3.591, "c": 15.982}, "sites": [["Ga", "4e", 0, 0, 0.1735], ["S", "4f", "1/3", "2/3", 0.1066]]}}, "notes_on_the_results": {"notes": ["Through its 3 S, Ga shares corners with 6 Ga (Ga–S–Ga 101°).", "The strongest bonds, judged by their lengths, form layers, and the shortest contact between those is S–S at 3.79 Å.", "Another structure of this formula, one built by analogy with a form of GaSe, in space group R3m, lies 1 meV per atom below the crystal, which counts as a tie, and has nearly the same volume.", "No moments survive from a start with parallel spins.", "The band gap is indirect, from Γ to L. The least direct gap lies at Γ."]}, "run_times": {"relaxation_and_ground_state": ["r²SCAN+rVV10 single point (8 atoms, 98 k-points, spin-polarised): 9 s on 4 vCPUs (Intel Xeon Platinum 8488C).", "r²SCAN+rVV10 relaxation, 2 runs (8 atoms): 8 s (98 k-points, 7 steps) and 14 s (363 k-points, 4 steps) on 4 vCPUs (Intel Xeon).", "r²SCAN+rVV10 single point with band energies, 4 runs (8 atoms, 98 k-points): from 4 s (bands at 15 k-points) to 7 s (bands at 17 k-points) on 4 vCPUs (Intel Xeon), summing to 22 s.", "Together these used 3.5 vCPU-minutes."]}}